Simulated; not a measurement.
{"formula": "AgCrP2S6", "space_group": "P2/c", "property": "relaxed structure and formation energy", "method": {"name": "r²SCAN+rVV10", "program": "dft", "known_error": "On layered crystals in our tests, it missed measured formation enthalpies by 0.08 eV per atom and volumes by 1.9% on average. Its competing phases and elements may have used any of our builds. Put on one zero, their energies agreed within 0.13 meV per atom in nine of ten, but about one magnetic run in fifty ended in another state."}, "notes": ["The hull is built from a list of measured and predicted phases of these elements, in the same method. Most of those were relaxed by a learned potential and then loosely by DFT, which in a few left the potential's cell as it was.", "In our tests the cohesive energies of 22 transition metals missed by 0.4 eV per atom on average, and a compound carries its elements' errors in proportion.", "A label such as S1 counts that element's sites, in the structure's order.", "Our list of phases has no other structure of this formula, so none was compared.", "Its gap is called direct or indirect in the zone of the magnetic cell, which is twice as large as the crystal's primitive cell and folds its bands.", "Without a U, the gap in r²SCAN+rVV10 of a compound with moments on an open d shell can be several times too narrow.", "r²SCAN+rVV10 can choose the wrong magnetic order, or give one to a crystal that really has none."], "values": {"formation_energy_eV_per_atom": -0.501, "energy_above_hull_meV_per_atom": 0, "cohesive_energy_eV_per_atom": 3.75, "band_gap_eV": 1.49, "gap_is_direct": false, "least_direct_gap_eV": 1.57, "density_g_per_cm3": 3.39, "volume_Å3_per_atom": 20.27, "magnetic_order": "antiferromagnetic", "kind_of_order_is_decided_in_this_method": true, "net_moment_μB_per_formula_unit": 0.0, "dimensions_of_bonding": 2, "is_polar": false, "nearest_neighbours_Å": {"P–S": 1.97, "Cr–S": 2.42, "Ag–S": 2.69}, "neighbours": {"Ag": "6 S (2 at 2.69, 2 at 2.83 and 2 at 2.84 Å) and 2 Ag at 3.22 Å [AgS₆ octahedron, angles 77 to 109°]", "Cr": "6 S (2 at 2.42, 2 at 2.43 and 2 at 2.44 Å) [CrS₆ octahedron, angles 84 to 96°]", "P": "3 S (1 at 1.97, 1 at 2.03 and 1 at 2.11 Å) and 1 P at 2.21 Å", "S1": "1 P at 2.11 Å and 2 Cr at 2.43 and 2.44 Å", "S2": "1 P at 2.03 Å, 1 Cr at 2.42 Å (P–S–Cr 107°) and 1 Ag at 2.84 Å", "S3": "1 P at 1.97 Å and 2 Ag at 2.69 and 2.83 Å"}, "shortest_distances_of_other_pairs_Å": {"Cr–Cr": 3.37, "Ag–Cr": 3.81}, "lowest_mixture_of_other_formulas": [{"formula": "CrPS4", "space_group": "C2/m", "share_of_atoms": 0.6, "formation_energy_eV_per_atom": -0.625}, {"formula": "Ag2PS3", "space_group": "P2_12_12_1", "share_of_atoms": 0.3, "formation_energy_eV_per_atom": -0.262, "structure_is_from": "the Materials Project"}, {"formula": "PS", "space_group": "P2_1/c", "share_of_atoms": 0.1, "formation_energy_eV_per_atom": -0.182, "structure_is_by_analogy": true}], "energy_above_that_mixture_meV_per_atom": -29}, "measured": ["Measured at 293 K: a = 6.745 Å, b = 10.621 Å, c = 5.883 Å and β = 106.04° (Selter et al., Crystals, 2021; COD 3000295). The relaxed volume is 0.1% larger. In the measured cell, the relaxed fractional coordinates put every atom within 0.08 Å of its measured place.", "Measured: optical gap 1.32 eV (300 K, absorption onset from transmission and reflection).", "Measured: volume 20.25 Å³/atom (293 K, diffraction).", "Measured: volume 20.32 Å³/atom (diffraction)."], "structure": {"cell": {"a": 6.763, "b": 10.6, "c": 5.877, "beta": 105.81}, "sites": [["Ag", "2e", 0, 0.0626, 0.25], ["Cr", "2e", 0, 0.4217, 0.25], ["P", "4g", 0.1695, 0.2536, 0.797], ["S", "4g", 0.2282, 0.4232, 0.9913], ["S", "4g", 0.2375, 0.2696, 0.4824], ["S", "4g", 0.2847, 0.1033, 0.9817]], "relaxed_in": "r²SCAN+rVV10", "before_relaxation": {"source": "a measured one from the Crystallography Open Database", "space_group": "P2/c", "cell": {"a": 6.745, "b": 10.621, "c": 5.883, "beta": 106.04}, "sites": [["Ag", "2e", 0, 0.0636, 0.25], ["Cr", "2e", 0, 0.4229, 0.25], ["P", "4g", 0.1659, 0.2534, 0.7979], ["S", "4g", 0.2165, 0.4233, 0.988], ["S", "4g", 0.2336, 0.2691, 0.4792], ["S", "4g", 0.2802, 0.1053, 0.9777]]}}, "notes_on_the_results": {"notes": ["DFT reaches this structure both by itself and after a learned potential has taken the relaxation's first steps. No distortion of lower symmetry was looked for, except any that an order of spins or orbitals brings, so the crystal may be unstable against one.", "Through its 6 S, Ag shares edges with 2 Ag and 1 Cr, and corners with 6 P. Through its 6 S, Cr shares edges with 1 Ag and 2 Cr, and corners with 6 P. Through its 3 S, P shares corners with 3 Ag and 3 Cr.", "The strongest bonds, judged by their lengths, form layers, and the shortest contact between those is S–S at 3.60 Å.", "The formation energy is relative to fcc Ag, antiferromagnetic bcc Cr, black P (measured enthalpies usually start from red P or else from white P, which lies higher) and orthorhombic S₈.", "The PS in the mixture lies 24 meV per atom below a measured form, which is in space group C2/c (COD 2106562)."]}, "run_times": {"relaxation_and_ground_state": ["r²SCAN+rVV10 single point, 14 runs (spin-polarised): from 5 s (20 atoms, 24 k-points) to 20 s (40 atoms, 16 k-points, light settings) on 16 vCPUs (AMD EPYC), summing to 3.0 min.", "r²SCAN+rVV10 single point (20 atoms, 24 k-points, light settings): 8 s on 4 vCPUs (AMD EPYC).", "r²SCAN+rVV10 relaxation, 6 runs (spin-polarised): from 14 s (20 atoms, 20 k-points, 6 steps) to 33 s (40 atoms, 12 k-points, 9 steps) on 16 vCPUs (AMD EPYC), summing to 2.4 min.", "r²SCAN+rVV10 single point with band energies, 3 runs (40 atoms, 48 k-points, spin-polarised): from 54 s (bands at 59 k-points) to 74 s (bands at 53 k-points) on 16 vCPUs (AMD EPYC), summing to 3.0 min.", "Together these used 2.3 vCPU-hours."]}}